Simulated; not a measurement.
{"formula": "Mg3SeS2", "space_group": "Cc", "property": "elastic stiffness", "method": {"name": "r²SCAN, from the stresses under strains of about 1% with the atoms relaxed, at 0 K", "program": "dft", "known_error": "In our tests of r²SCAN on semiconductors and insulators without moments, the bulk modulus was typically 6% from the measured one (167 crystals), and the shear modulus 4%, mostly too high (57)."}, "notes": ["The constants are the independent ones, in Voigt's notation, with x along a and y in the plane of a and b.", "The first three moduli are a polycrystal's, as Hill's means of Reuss's and Voigt's bounds, and they give the sound speeds and the Debye temperature. The hydrostatic bulk modulus is a single crystal's, in the limit of zero pressure. The minimum conductivity is Cahill's estimate of what vibrations alone would carry in the same solid fully disordered, at high temperature, and isn't the crystal's.", "An elastically stable crystal can still have unstable vibrations.", "The remaining notes are on the crystal's structure and ground state.", "The gap in r²SCAN is typically 20 to 30% too narrow, by our tests."], "structure": {"cell": {"a": 7.048, "b": 12.214, "c": 7.043, "beta": 109.4}, "sites": [["Mg", "4a", 0, 0.0828, 0], ["Mg", "4a", 0.0153, 0.2435, 0.5009], ["Mg", "4a", 0.0179, 0.4105, 0.013], ["Se", "4a", 0.3858, 0.0851, 0.1286], ["S", "4a", 0.3856, 0.2524, 0.6301], ["S", "4a", 0.3863, 0.4172, 0.1297]], "relaxed_in": "r²SCAN", "starting_structure": "a calculated one from the Alexandria database"}, "values": {"bulk_modulus_GPa": 56.2, "shear_modulus_GPa": 20.0, "young_modulus_GPa": 53.5, "poisson_ratio": 0.34, "elastically_stable": true, "elastic_constants_GPa": {"C11": 89.9, "C12": 42.6, "C13": 36.1, "C22": 89.7, "C23": 36.4, "C33": 95.9, "C44": 17.3, "C55": 17.2, "C66": 23.6, "C15": 9.1, "C25": -8.9, "C35": 0.0, "C46": -9.0}, "density_g_per_cm3": 2.51, "hydrostatic_bulk_modulus_GPa": 56.2, "bulk_modulus_bounds_GPa": [56.2, 56.2], "shear_modulus_bounds_GPa": [17.6, 22.3], "universal_anisotropy_index": 1.3, "bulk_over_shear_modulus": 2.82, "young_moduli_along_x_y_z_GPa": [55.7, 55.5, 76.0], "linear_compressibilities_along_x_y_z_per_TPa": [5.95, 5.9, 5.95], "longitudinal_sound_speed_km_per_s": 5.75, "transverse_sound_speed_km_per_s": 2.82, "mean_sound_speed_km_per_s": 3.17, "debye_temperature_K": 328, "minimum_lattice_thermal_conductivity_W_per_m_K": 0.77}, "ground_state": {"method": "r²SCAN", "program": "dft", "energy_above_hull_meV_per_atom": 27, "magnetic_order": "none"}, "run_times": {"this_property": ["r²SCAN relaxation in a fixed cell for the elastic constants, 4 runs (12 atoms, 4×4×4 k-mesh, 4 steps): 31 to 83 s each on 4 vCPUs, summing to 3.2 min.", "r²SCAN relaxation in a fixed cell for the elastic constants, 3 runs (12 atoms, 4×4×4 k-mesh, 4 steps): 10 to 18 s each on 16 vCPUs, summing to 45 s.", "r²SCAN relaxation in a fixed cell for the elastic constants (12 atoms, 4×4×4 k-mesh, 4 steps): 4 s on one H100 GPU.", "Together these used 25 vCPU-minutes and 4 s of an H100."]}}